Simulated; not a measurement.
{"formula": "KIn2Sn2Br7", "space_group": "Imm2", "property": "refractive index and optical absorption", "method": {"name": "r²SCAN+rVV10 by independent particles, moved to HSE06's gap, without excitons, local fields, phonons or spin–orbit coupling", "program": "dft", "known_error": "In our tests on 54 crystals with direct gaps over 1.2 eV, it missed the refractive index measured below the gap by 3% on average, while Abbe numbers were about a quarter too high, and absorption near the edge was often only half the measured."}, "notes": ["The onsets share the error of HSE06's gap. In our tests on 31 oxides and halides of Zn, Cd, Ga, In, Ge, Sn or Sb, HSE06's gap was nearly always narrower than the measured one, by 0.55 eV on average.", "If this is a halide perovskite, its gap with the coupling is far too narrow: in our tests by 0.5 eV with germanium, and in static cubic cells by 1.1 to 2.1 with tin and 1.5 with lead.", "Coordinates of k are in the reciprocal axes of the conventional cell.", "The remaining notes are on the crystal's structure and ground state.", "The gap of a halide in r²SCAN+rVV10 is typically 25 to 35% too narrow, by our tests.", "With spin–orbit coupling a gap in r²SCAN+rVV10 is usually too narrow, so it needn't be nearer the real one than the gap without."], "caution": "Some of these results are doubtful; see the notes after them.", "values": {"refractive_index_at_long_wavelengths": 2.36, "electronic_permittivity": 5.58, "refractive_index_at_589_nm": 2.95, "refractive_index_at_589_nm_by_polarisation": {"along a": 3.12, "along b": 2.77, "along c": 2.97}, "birefringence_at_long_wavelengths": 0.154, "birefringence_at_589_nm": 0.351, "abbe_number": null, "onset_of_direct_absorption_at_1_per_μm_eV": 2.02, "onset_above_band_gap_eV": 0.0, "onset_of_direct_absorption_at_10_per_μm_eV": 2.3, "direct_absorption_at_589_nm_per_μm": 5.3, "efficiency_of_an_ideal_solar_cell_0.5_μm_thick_by_direct_absorption_percent": 22.3}, "structure": {"cell": {"a": 5.749, "b": 23.985, "c": 6.373}, "sites": [["K", "2a", 0, 0, 0], ["In", "4d", 0, 0.2917, 0.519], ["Sn", "4d", 0, 0.3849, 0.9097], ["Br", "2b", 0, 0.5, 0.7986], ["Br", "4d", 0, 0.1134, 0.3624], ["Br", "4d", 0, 0.2635, 0.0645], ["Br", "4d", 0, 0.415, 0.3182]], "relaxed_in": "r²SCAN+rVV10", "starting_structure": "a calculated one from the Alexandria database"}, "ground_state": {"method": "r²SCAN+rVV10", "program": "dft", "energy_above_hull_meV_per_atom": 89, "magnetic_order": "none"}, "notes_on_the_results": {"notes": ["Every transition is moved up by 0.30 eV, which makes the least direct gap 2.02 eV, as in HSE06. That is also its band gap.", "The transition across r²SCAN+rVV10's least direct gap, at the zone-boundary point k = (0.5, 0.5, 0.5), is allowed: its Kane energy 2|p|²/m is 2.00 eV, as a mean over polarisations (5.6 along a, 0.36 along b and 0.00 along c).", "The polarisations' onsets lie close together: their spread, from where one reaches 1 per μm to where all do, is 0.06 eV.", "Up to 9 eV, the mean ε₂, smoothed by 0.1 eV, has peaks of 5.5 at 3.3 eV, 5.3 at 4.8 eV and 3.1 at 7.5 eV.", "Light of 589 nm lies above the direct gap, so the index there is the real part of a complex one, which we haven't tested and which can change fast with the wavelength. The mean index rises by 0.0556 from 656 to 486 nm, for an Abbe number of 35.0, which doesn't count, since the crystal absorbs at or near those wavelengths.", "Sunlight (AM1.5G) offers 14.2 mA/cm² above the band gap of 2.02 eV, of which a film 500 nm thick on a mirror, with no reflection at its front, absorbs 14.1. With only the radiative loss of a perfect absorber with that gap, a film's efficiency would be 22.3%.", "Spin–orbit coupling, which is left out, narrows the least direct gap by 0.19 eV, and may move the onsets by as much. The absorption at 589 nm could then be much stronger."]}, "run_times": {"this_property": ["HSE06 single point with band energies (12 atoms, 25 k-points, bands at 4 k-points): 16 s on 16 vCPUs (AMD EPYC).", "r²SCAN+rVV10 single point with independent-particle optics (12 atoms, 48 k-points, 24-point k-mesh for the optics, 131 bands, k·p interpolation between the k-points): 97 s on 4 vCPUs (Intel Xeon).", "r²SCAN+rVV10 single point with independent-particle optics (12 atoms, 48 k-points, 1 k-point for the optics, 26 empty bands): 76 s on 4 vCPUs (Intel Xeon).", "Together these used 16 vCPU-minutes."]}}